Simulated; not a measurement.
{"material": "amorphous Sc₀.₈Y₀.₂O₁.₅ on SiGe₃", "family": "amorphous insulators on silicon, germanium and other cubic channels", "design": {"channel": "SiGe3", "host": "Sc", "guest": "Y", "share": 0.2, "nitrogen": 0}, "what": "one cell of amorphous Sc₀.₈Y₀.₂O₁.₅", "formula": "Sc32Y8O60", "method": "Quenched from the melt with the learned potential PET-MAD, which also gave the vibrations, and relaxed with its cell in r²SCAN (our DFT code). The gap with vibrations is from one snapshot, so its difference from the gap at rest is noisy. A gap is at Γ. It passes over one filled level for every 20 anions, and up to as many empty ones that are spread over fewer than ten atoms. Our DFT code is version 0.2.0, and VASP is version 6.6.1, in our patched build r10. PET-MAD gives forces in two ways, as the gradient of its energy and by a quicker direct prediction, which needn't agree with it. This cell was quenched with the gradient, and the glasses in the method's own check against measurements with the direct forces. The optical permittivity is from r²SCAN in VASP.", "check_against_measurements": {"summary": "This method failed its check, against internal photoemission from one group on 12 channels and photoemission from seven groups on silicon. Between channels, a change in the insulator's conduction edge over the channel's valence edge was 0.68 eV off (root mean square), where 0.5 was allowed and predicting no change gives 0.70. A change of insulator was 0.69 eV off for electrons, against 0.64, and 0.87 for holes, against 0.92. Without silica, both were about twice as far off as predicting no change. Against internal photoemission, the conduction edges of insulators other than silica lay 0.5 eV too low on silicon, on average, and 0.5 eV too high on germanium. Barriers for holes were 0.7 eV too high on average, and Al₂O₃'s and HfO₂'s on silicon 0.9 to 2.3 eV too high. Nine of the alloy channels weren't compared, SiGe among them. The channel's gap, which the barrier for electrons subtracts, is unchecked, as are the density, the permittivity and the bonds.", "properties": {}}, "caveats": ["By our own rule, a cell is partly crystallised if its cations' strongest Bragg peak is over half a perfect crystal's. Glassy ones have 0.15 to 0.4 of it, and some lie between.", "The hybrid's gaps of these glasses can miss those of real films by about 2 eV either way. Silica's is 9.9 eV against a measured 8.9 (Afanas'ev and Stesmans, 2000)."], "quench_ps": 13.8, "partly_crystallised": false, "density_g_cm3": 3.939, "optical_permittivity_zz": 4.044, "gap_ev": {"r2scan": 4.322, "hse06": 5.443, "dielectric_dependent_pbe0": 6.168, "dielectric_dependent_pbe0_with_vibrations": 5.9}, "cations": {"Sc": {"anions_around": 5.719, "median_bond_angstrom": 2.085}, "Y": {"anions_around": 6.75, "median_bond_angstrom": 2.339}}, "largest_force_left_ev_angstrom": 0.039, "structure_from_learned_potential": {"lattice_angstrom": [[10.956, 0.0, 0.0], [0.0, 10.956, 0.0], [0.0, 0.0, 10.956]], "sites_fractional": [["O", 0.6327, 0.9606, 0.8373], ["Sc", 0.9272, 0.2563, 0.2372], ["Sc", 0.6885, 0.0871, 0.2298], ["Sc", 0.3272, 0.5692, 0.3516], ["O", 0.253, 0.1659, 0.3911], ["O", 0.897, 0.4958, 0.4851], ["O", 0.0823, 0.057, 0.9644], ["Sc", 0.8862, 0.0989, 0.4982], ["Sc", 0.3665, 0.8218, 0.5017], ["Y", 0.5726, 0.7567, 0.823], ["O", 0.0814, 0.3571, 0.1776], ["O", 0.99, 0.1771, 0.6186], ["Sc", 0.1732, 0.4517, 0.8162], ["Sc", 0.0035, 0.3596, 0.5514], ["O", 0.6061, 0.1617, 0.083], ["O", 0.7415, 0.3736, 0.903], ["O", 0.0052, 0.2543, 0.4006], ["O", 0.3115, 0.9569, 0.3994], ["Sc", 0.3499, 0.6132, 0.6838], ["O", 0.2386, 0.8768, 0.6399], ["Sc", 0.0623, 0.5961, 0.4128], ["Sc", 0.6551, 0.3019, 0.4327], ["O", 0.6048, 0.9308, 0.2056], ["O", 0.1722, 0.0947, 0.7457], ["O", 0.8403, 0.1262, 0.1224], ["Y", 0.4026, 0.5592, 0.9769], ["O", 0.3829, 0.1443, 0.6167], ["Y", 0.5026, 0.0005, 0.0121], ["O", 0.1716, 0.6073, 0.7097], ["Sc", 0.9771, 0.987, 0.1018], ["O", 0.5267, 0.9665, 0.5224], ["O", 0.6343, 0.4691, 0.3773], ["Sc", 0.1834, 0.32, 0.3315], ["O", 0.7668, 0.9988, 0.6008], ["O", 0.57, 0.8029, 0.0224], ["O", 0.7824, 0.185, 0.3625], ["O", 0.3664, 0.6502, 0.1519], ["Sc", 0.6642, 0.8488, 0.5513], ["O", 0.6768, 0.6591, 0.1947], ["O", 0.2192, 0.6966, 0.4693], ["O", 0.1562, 0.5964, 0.2474], ["Y", 0.5862, 0.0943, 0.6876], ["Sc", 0.9653, 0.8388, 0.3475], ["O", 0.9386, 0.6576, 0.2751], ["Y", 0.5848, 0.4006, 0.7695], ["O", 0.1461, 0.44, 0.4662], ["Sc", 0.4484, 0.2841, 0.181], ["O", 0.3762, 0.7129, 0.8448], ["O", 0.9581, 0.2813, 0.9656], ["Sc", 0.9748, 0.713, 0.9082], ["O", 0.099, 0.8847, 0.226], ["O", 0.5063, 0.4154, 0.0762], ["Sc", 0.9133, 0.449, 0.8797], ["O", 0.6468, 0.2663, 0.6049], ["O", 0.3652, 0.0196, 0.8777], ["O", 0.0871, 0.5219, 0.9592], ["O", 0.3441, 0.8987, 0.1472], ["O", 0.8713, 0.5871, 0.0136], ["O", 0.5388, 0.195, 0.3301], ["Sc", 0.3363, 0.1802, 0.7981], ["O", 0.9173, 0.5987, 0.7692], ["O", 0.9695, 0.7272, 0.5118], ["O", 0.587, 0.5712, 0.9015], ["O", 0.0075, 0.8471, 0.7701], ["O", 0.5167, 0.2195, 0.8254], ["Sc", 0.7774, 0.2018, 0.9661], ["Sc", 0.4892, 0.7777, 0.2014], ["Sc", 0.2331, 0.0299, 0.2432], ["Sc", 0.2111, 0.7578, 0.147], ["O", 0.1261, 0.7803, 0.9917], ["Sc", 0.7388, 0.8126, 0.117], ["Y", 0.688, 0.4996, 0.0648], ["O", 0.8594, 0.8567, 0.9769], ["Sc", 0.784, 0.5705, 0.3308], ["O", 0.4576, 0.7129, 0.3728], ["Sc", 0.8231, 0.93, 0.7904], ["O", 0.3674, 0.4625, 0.7927], ["O", 0.011, 0.9752, 0.4627], ["Sc", 0.0069, 0.5247, 0.1391], ["Y", 0.1713, 0.059, 0.5542], ["O", 0.8464, 0.1078, 0.8298], ["Sc", 0.4235, 0.1014, 0.4458], ["O", 0.4008, 0.5243, 0.5252], ["O", 0.7433, 0.7788, 0.7044], ["O", 0.4991, 0.7404, 0.6205], ["O", 0.6651, 0.532, 0.6416], ["O", 0.7226, 0.7027, 0.459], ["O", 0.3097, 0.1705, 0.1324], ["Sc", 0.5631, 0.5932, 0.4995], ["O", 0.0704, 0.1203, 0.1971], ["O", 0.2133, 0.2854, 0.8931], ["O", 0.846, 0.9144, 0.2366], ["Sc", 0.1004, 0.7559, 0.6321], ["Sc", 0.0217, 0.1832, 0.8079], ["Sc", 0.8232, 0.625, 0.6174], ["O", 0.3444, 0.3967, 0.2851], ["Y", 0.1988, 0.9187, 0.8522], ["O", 0.8409, 0.427, 0.2056], ["O", 0.0247, 0.3717, 0.742], ["Sc", 0.1392, 0.2223, 0.0505]]}, "structure_after_r2scan": {"lattice_angstrom": [[10.828, 0.168, 0.223], [0.168, 11.132, 0.243], [0.223, 0.243, 10.887]], "sites_fractional": [["O", 0.6353, 0.9727, 0.8309], ["Sc", 0.9264, 0.257, 0.2378], ["Sc", 0.6841, 0.0879, 0.2473], ["Sc", 0.3408, 0.5623, 0.3282], ["O", 0.2459, 0.1553, 0.3918], ["O", 0.8979, 0.5007, 0.491], ["O", 0.0867, 0.0473, 0.9744], ["Sc", 0.8987, 0.1064, 0.4976], ["Sc", 0.348, 0.7881, 0.4763], ["Y", 0.5593, 0.7777, 0.8287], ["O", 0.0908, 0.3412, 0.1727], ["O", 0.008, 0.1684, 0.6194], ["Sc", 0.1903, 0.4305, 0.7995], ["Sc", 0.0032, 0.3566, 0.5527], ["O", 0.6117, 0.179, 0.0848], ["O", 0.7461, 0.3843, 0.9001], ["O", 0.0013, 0.2605, 0.4011], ["O", 0.3239, 0.9484, 0.3986], ["Sc", 0.3442, 0.6383, 0.6948], ["O", 0.2309, 0.8232, 0.6299], ["Sc", 0.0673, 0.5914, 0.4126], ["Sc", 0.6503, 0.312, 0.4266], ["O", 0.5775, 0.9537, 0.1997], ["O", 0.1769, 0.0546, 0.7485], ["O", 0.8364, 0.1308, 0.1326], ["Y", 0.3839, 0.5639, 0.9826], ["O", 0.3923, 0.12, 0.6096], ["Y", 0.5176, 0.0295, 0.9982], ["O", 0.1747, 0.5875, 0.6963], ["Sc", 0.9666, 0.9927, 0.112], ["O", 0.5838, 0.0082, 0.4839], ["O", 0.6345, 0.4839, 0.3822], ["Sc", 0.1863, 0.3187, 0.3324], ["O", 0.7829, 0.0067, 0.613], ["O", 0.565, 0.8221, 0.0252], ["O", 0.7815, 0.1908, 0.3683], ["O", 0.36, 0.6544, 0.1557], ["Sc", 0.6672, 0.8585, 0.5503], ["O", 0.6975, 0.6609, 0.1876], ["O", 0.2141, 0.7085, 0.3819], ["O", 0.1585, 0.5525, 0.2403], ["Y", 0.5993, 0.1076, 0.6711], ["Sc", 0.9494, 0.838, 0.3625], ["O", 0.9528, 0.6667, 0.2793], ["Y", 0.5798, 0.404, 0.7796], ["O", 0.1504, 0.4324, 0.472], ["Sc", 0.454, 0.2794, 0.1684], ["O", 0.3574, 0.7272, 0.8548], ["O", 0.9625, 0.2785, 0.9695], ["Sc", 0.9519, 0.7243, 0.9302], ["O", 0.0755, 0.8892, 0.231], ["O", 0.5038, 0.4215, 0.067], ["Sc", 0.9263, 0.4485, 0.8757], ["O", 0.6427, 0.2874, 0.6051], ["O", 0.3728, 0.9923, 0.8808], ["O", 0.1163, 0.4861, 0.9534], ["O", 0.3047, 0.8917, 0.1436], ["O", 0.8843, 0.5705, 0.0093], ["O", 0.5391, 0.2093, 0.3261], ["Sc", 0.3363, 0.1438, 0.7878], ["O", 0.9307, 0.6148, 0.7685], ["O", 0.9763, 0.7227, 0.5207], ["O", 0.5779, 0.5929, 0.9089], ["O", 0.0047, 0.8508, 0.7932], ["O", 0.5089, 0.2075, 0.8263], ["Sc", 0.7852, 0.2122, 0.9719], ["Sc", 0.4598, 0.8032, 0.1878], ["Sc", 0.2212, 0.025, 0.2467], ["Sc", 0.1822, 0.7445, 0.1819], ["O", 0.1089, 0.7449, 0.0141], ["Sc", 0.7218, 0.8295, 0.1362], ["Y", 0.6855, 0.5127, 0.06], ["O", 0.848, 0.8652, 0.9987], ["Sc", 0.7952, 0.5725, 0.3255], ["O", 0.4749, 0.7166, 0.353], ["Sc", 0.8212, 0.9402, 0.7891], ["O", 0.377, 0.4762, 0.7961], ["O", 0.0147, 0.9744, 0.4597], ["Sc", 0.0266, 0.5074, 0.1277], ["Y", 0.1769, 0.0286, 0.5568], ["O", 0.8532, 0.11, 0.8405], ["Sc", 0.4294, 0.0937, 0.4324], ["O", 0.3851, 0.5792, 0.5221], ["O", 0.742, 0.785, 0.7099], ["O", 0.503, 0.77, 0.6102], ["O", 0.6536, 0.5436, 0.6493], ["O", 0.7313, 0.7125, 0.4609], ["O", 0.3161, 0.1636, 0.1272], ["Sc", 0.5661, 0.6121, 0.4965], ["O", 0.065, 0.119, 0.1982], ["O", 0.2105, 0.2554, 0.8674], ["O", 0.8191, 0.9245, 0.2617], ["Sc", 0.0693, 0.7333, 0.6685], ["Sc", 0.0336, 0.1711, 0.8074], ["Sc", 0.8168, 0.6272, 0.6219], ["O", 0.3546, 0.3879, 0.2876], ["Y", 0.2042, 0.8936, 0.8809], ["O", 0.8492, 0.4304, 0.2121], ["O", 0.0264, 0.3659, 0.7383], ["Sc", 0.1434, 0.2144, 0.0457]]}, "run_times": ["r²SCAN and HSE06 on the channel's crystal in our DFT code (8 atoms): 227 s on 16 vCPUs (AMD EPYC).", "melt and quench of the insulator on the channel with PET-MAD, 10 runs (229 atoms): 816 to 1,332 s each on 16 vCPUs (AMD EPYC, Intel Xeon).", "r²SCAN relaxation of the stack in our DFT code, 10 runs (229 atoms): 188 to 735 s each on 16 vCPUs (AMD EPYC, Intel Xeon).", "melt, quench and vibrations of the glass with PET-MAD, on its energy's gradient, 6 runs (100 atoms): 3,482 to 4,461 s each on 4 vCPUs (AMD EPYC).", "r²SCAN relaxation of the glass in our DFT code, 6 runs (100 atoms): 92 to 617 s each on 16 vCPUs (AMD EPYC, Intel Xeon).", "levels of the glass in our DFT code, once with HSE06 and twice with dielectric-dependent PBE0, 6 runs (100 atoms): 216 to 330 s each on 16 vCPUs (AMD EPYC, Intel Xeon)."]}